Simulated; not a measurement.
{"formula": "Cs3Ba(PO4)2", "space_group": "C2/m", "property": "magnetic ground state among collinear orders", "method": {"name": "r²SCAN", "program": "dft", "known_error": "On insulators without a U in our tests, it told rightly whether a magnet has a net moment or is an antiferromagnet in 124 of 135, missed measured ordered moments by 0.4 μB on average, and gave an order to 9 of 22 that really have none. Its competing phases and elements may have used any of our builds. Put on one zero, their energies agreed within 0.13 meV per atom in nine of ten, but about one magnetic run in fifty ended in another state."}, "notes": ["The moments are spins alone, and a site's is that within a sphere whose radius is about 0.4 of its atom's shortest bond.", "A label such as O2 counts that element's sites, in the structure's order.", "By the formula's charges, its anions' p bands have holes, which r²SCAN tends to spread too far. A real crystal would probably trap those, on single anions or between two, and so have a wider gap."], "caution": "Some of these results are doubtful; see the notes after them.", "structure": {"cell": {"a": 10.881, "b": 6.219, "c": 8.249, "beta": 94.06}, "sites": [["Cs", "2a", 0, 0, 0], ["Cs", "4i", 0.3299, 0, 0.2857], ["Ba", "2c", 0, 0, 0.5], ["P", "4i", 0.3435, 0, 0.7473], ["O", "4i", 0.2025, 0, 0.7058], ["O", "4i", 0.3615, 0, 0.9352], ["O", "8j", 0.0982, 0.2968, 0.3218]], "relaxed_in": "r²SCAN", "starting_structure": "a calculated one from the Alexandria database"}, "values": {"magnetic_order": "ferromagnetic", "kind_of_order_is_decided_in_this_method": false, "net_moment_μB_per_formula_unit": 1.0, "magnetisation_T": 0.042, "site_moments_μB": {"O2": 0.24, "O1": 0.11}, "list_of_orders_from_another_structure_or_filling": [{"order": "parallel spins", "energy_meV_per_magnetic_atom": 0}, {"order": "spins opposed in 1/3 of the O–O pairs at 3.78 Å and 2/3 at 8.03 Å", "energy_meV_per_magnetic_atom": 3.2}, {"order": "spins opposed in none of the O–O pairs at 3.78 Å and all at 8.03 Å", "energy_meV_per_magnetic_atom": 3.2}, {"order": "spins opposed in 1/3 of the O–O pairs at 3.78 Å and 1/3 at 8.03 Å", "energy_meV_per_magnetic_atom": 5.1}, {"order": "spins opposed in all of the O–O pairs at 3.78 Å and none at 8.03 Å", "energy_meV_per_magnetic_atom": 27}]}, "ground_state": {"method": "r²SCAN", "program": "dft", "energy_above_hull_meV_per_atom": 55}, "notes_on_the_results": {"notes": ["By their coarse meshes of k-points, the list's energies can be several meV off.", "The runs in the list of orders had another structure, spin state or filling of the orbitals than the ground state, so their energies don't measure the coupling of its spins.", "The crystal's relaxation began in space group P-3m1 with 14 atoms in the primitive cell, and didn't keep that symmetry.", "The magnetic order is undecided, since the lowest states are too close to rank with confidence. One of them has opposed spins and no net moment, and the values are for another.", "This is the lowest state found from nine collinear starts. The list's distances and energies, per magnetic atom, are from rougher runs with fewer k-points, on the structure to which parallel spins first relaxed. With the two compared states relaxed and with the full k-points, the best other state (spins opposed in 2/3 of the pairs at 3.78 Å and 2/3 at 8.03 Å) lies 0.4 meV per magnetic atom higher. The gap depends on the order: in r²SCAN and on the same k-points, another state, with opposed spins and no net moment, has a gap that is 0.12 eV wider. The list leaves out further states, from +5.6 up. The atoms that count as magnetic here are 1/4 of the O.", "Parallel spins gain 32 meV per magnetic atom by a distortion that changes the crystal's symmetry, to which an opposed order led, and the comparison allows for that."]}}